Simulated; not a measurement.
{"formula": "Rh4IrPt4", "space_group": "I4/mmm", "property": "electric field gradients and quadrupole couplings", "method": {"name": "r²SCAN", "program": "dft", "known_error": "These runs use's own PAW data, which differ from the ground state's."}, "notes": ["The gradients are for atoms at rest. Vzz is the tensor's principal value of largest size. A coupling is the size of eQVzz/h, for the isotope's tabulated quadrupole moment Q (Stone, IAEA, INDC(NDS)-0833, 2021).", "Spin–orbit coupling is left out, which can move the gradients at and beside Ir and Pt. In our tests it moved some heavy elements' by next to nothing, and Bi's in Bi₂Se₃ by over half.", "We haven't compared a gradient at Pt with measurement, so the known error doesn't cover it."], "caution": "Some of these results are doubtful; see the notes after them.", "values": {"sites": {"Rh": {"Vzz_1e21_V_per_m2": -1.19, "asymmetry": 0.36}, "Ir": {"Vzz_1e21_V_per_m2": 0.75, "asymmetry": 0.0, "Vzz_axis": "along c", "isotope": "191Ir", "quadrupole_coupling_size_MHz": 14.9, "highest_NQR_line_MHz": 7.43}, "Pt": {"Vzz_1e21_V_per_m2": 0.74, "asymmetry": 0.48}}}, "structure": {"cell": {"a": 8.212, "c": 3.858}, "sites": [["Rh", "8i", 0.3367, 0, 0], ["Ir", "2a", 0, 0, 0], ["Pt", "8h", 0.3335, 0.3335, 0]], "relaxed_in": "r²SCAN", "starting_structure": "a calculated one from the Alexandria database"}, "ground_state": {"method": "r²SCAN", "program": "dft", "energy_above_hull_meV_per_atom": 42, "magnetic_order": "none"}, "notes_on_the_results": {"notes": ["By Löwdin's projections in the DFT code, Ir's d orbitals hold 7.89 electrons, and dxy + dx²−y² − (dxz + dyz)/2 − dz² is +0.04, with z along the axis of Vzz. These counts move charge from anions to cations, so they compare only between sites with like neighbours, and to about 0.03 electron. A positive imbalance makes Vzz more positive, but uneven p orbitals, which aren't counted, often outweigh it.", "The gradient at Pt is what is left of large parts that cancel.", "The gradient at Ir is less sure than the known error says.", "At Rh and Pt, a coarser mesh of k-points may change the gradient by up to a quarter, or by 0.04 × 10²¹ V/m² where it is small."]}, "run_times": {"this_property": ["r²SCAN single point with electric field gradients (9 atoms, 3,000 k-points): 2.4 min on 4 vCPUs (Intel Xeon).", "r²SCAN single point with electric field gradients on a coarser k-mesh as a check (9 atoms, 1,536 k-points): 42 s on 4 vCPUs (Intel Xeon).", "r²SCAN single point (9 atoms, 648 k-points): 27 s on 4 vCPUs (AMD EPYC).", "Together these used 14 vCPU-minutes."]}}